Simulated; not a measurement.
{"formula": "MnPt3Ge", "space_group": "P-1", "property": "Bader charges", "method": {"name": "r²SCAN, with Bader's analysis of the density", "program": "our DFT code", "known_error": "In our tests on over 100 crystals, our DFT code's and VASP's mean charges of an element differed by 0.01 e in the median, and by about 0.3 e at most, in perchlorates, where our DFT code's match a calculation with all the electrons."}, "notes": ["Sites are numbered by element in the order of the structure's list, and are given only where an element's atoms differ by 0.05 e or more.", "A Bader charge is not an oxidation state: in a salt it's usually smaller, and in an alloy it also counts how the atoms share the space.", "Our own script averages the atoms' charges, and gives any maximum of the density on a bond between two like atoms of a non-metal or metalloid to those atoms.", "Electrons between the atoms, as in an electride, count as an atom's unless the density has a maximum there.", "The values leave out spin–orbit coupling.", "The remaining notes are on the crystal's structure and ground state.", "r²SCAN can give a metal moments that are too large, or that the real one lacks, and can choose the wrong order."], "structure": {"cell": {"a": 4.684, "b": 4.671, "c": 7.537, "alpha": 80.95, "beta": 76.14, "gamma": 74.28}, "sites": [["Mn", "2i", 0.106, 0.3005, 0.1845], ["Pt", "2i", 0.0369, 0.7658, 0.3815], ["Pt", "2i", 0.296, 0.7973, 0.0014], ["Pt", "2i", 0.4553, 0.7275, 0.6215], ["Ge", "2i", 0.4094, 0.2125, 0.7509]], "relaxed_in": "r²SCAN", "starting_structure": "a calculated one from the Alexandria database"}, "values": {"mean_charges_e": {"Mn": 1.06, "Pt": -0.58, "Ge": 0.68}, "charges_of_unlike_sites_e": {"Pt1": -0.51, "Pt2": -0.69, "Pt3": -0.54}, "mean_basin_volumes_Å3": {"Mn": 10.5, "Pt": 18.1, "Ge": 11.9}}, "ground_state": {"method": "r²SCAN", "program": "our DFT code", "energy_above_hull_meV_per_atom": 97, "magnetic_order": "antiferromagnetic"}, "run_times": {"this_property": ["Our DFT code, r²SCAN single point with Bader charges (20 atoms, 330 k-points, spin-polarised): 8.3 min on 16 vCPUs (Intel Xeon)."]}}